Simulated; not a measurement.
{"property": "capture of carriers at a defect's level", "host": "α-quartz SiO₂", "formula": "SiO2", "space_group": "P3_221", "defect": "Y on a site of Si", "symbol": "Y_Si", "level": "(0/-1)", "series": ["Capture at the levels of Y_Si in α-quartz SiO₂", "Capture at the (0/-1) level of Y_Si in α-quartz SiO₂, alone and with a neighbouring defect", "Capture at the (0/-1) level of defects on a site of Si in α-quartz SiO₂", "Capture at the (0/-1) level of Y on a cation's site, in several hosts"], "method": "Every value is calculated by DFT, and not measured, in our plane-wave PAW DFT code. Each is under its method's name: the screened hybrid HSE06; DD-r²SCAN, which is r²SCAN with a share of 1/ε∞ = 0.417 of unscreened exact exchange; the middle-range hybrid HISS; or plain r²SCAN, whose gap is too narrow. The cell has 144 sites, on r²SCAN's lattice, with one mean-value k-point and smooth cutoffs centred on 510 eV (HSE06 and HISS) and 540 eV (DD-r²SCAN and r²SCAN). Each charge's start came from a search of many sites, shapes and spins in r²SCAN and HSE06. HSE06 relaxed those starts. To find two states that a downhill path joins, one charge's structure is then given the other charge and relaxed. Each method relaxed both states at those spins, and followed each along the line through the minima, with closed shells kept unpolarised. Lower electronic states were searched for at both minima's structures, and not at the other points. The points take a looser SCF tolerance than the default, which moved a test's energy by under 0.2 meV. Where the carrier leaves its orbital on the defect, the difference of the two curves is extended as a straight line. Levels have Kumagai and Oba's correction (Phys. Rev. B 89, 195205), and count from that method's own band edges. The ions beyond the cell are added, as a second vibration that a point charge displaces, to the relaxation energies, Huang–Rhys factors, light, barriers and cross-sections. Cross-sections follow Alkauskas, Yan and Van de Walle (Phys. Rev. B 90, 075202), on each method's anharmonic curves. All take HSE06's electron–phonon coupling with the bands within 26 meV of the edge, uncorrected for the cell's charge, and a point charge's Sommerfeld factor at HSE06's harmonic mean mass. That analysis is by our own code. There is no spin–orbit coupling, dispersion term, vibrational entropy or narrowing of the gap by vibrations.", "lab_check": {"result": "This kind missed most of the marks that were set before it was compared with measurements. Only its levels passed. The figures are HSE06's, mostly for Si, Ge and GaN, and no gate oxide or silicon nitride was checked.", "levels": "Passed in HSE06 and DD-r²SCAN, and missed in the other two. 55 of 57 were found, and missed by 0.13 eV on average (10% of the gap), and by up to 0.67. DD-r²SCAN's missed by 0.13, HISS's by 0.18 and r²SCAN's by 0.28. Differences within a host missed by 0.14 eV, which is 90% of their mean size, though those over 0.2 eV had the right sign in 93% of pairs. The only three in oxides (Ga₂O₃ and ZnO) were all about 0.4 eV too shallow (34 to 71% of their depth). HSE06's gaps of GaN and AlN are 8% too narrow, and the other hybrids' 5 to 16% too wide. Oxides' gaps may be further off.", "relaxation_energies": "Missed. 20 were too large by 0.17 eV on average (53% of the measured mean), as an offset and not a factor, and the other hybrids' were larger still. In GaN about 0.07 eV of that comes from how the measured ones are defined. Changes within a host were good to 28%, and those over 0.1 eV had the right sign in 96% of pairs. Ten phonon energies were 37% too low, largely as they leave out the ions beyond the cell.", "light": "Missed. All 16 energies were too low, by 0.45 eV on average (17%; DD-r²SCAN's missed by 12% and HISS's by 11%) and by up to 1.3 in ZnO, though changes over 0.2 eV within a host all had the right sign. Ten widths in GaN were within 11% on average, but their order was unreliable.", "cross_sections": "Missed badly. 30 of 44 got a value. The 16 that release under three times their relaxation energy were off by a median factor of 10, and by up to 10⁵. The other 14 were off by a median factor of about 6,000, and by up to 10¹⁰ or more, nearly all too low, as were all 7 at attractive centres.", "barriers": "Missed. The cross-sections' own had a value for only 11, which missed by 0.02 eV on average, or as much as their size. Of the 16 classical barriers on the curves, 8 were under 0.1 eV, and the rest were 0.12 to 2.3 eV. So a high barrier or a small cross-section here doesn't show that the real capture is slow."}, "known_error": "A random sample, of 69 levels of 25 defects, was repeated in HSE06 in a cell about twice as large, at one k-point. In gaps over 2 eV the levels moved by 0.3% of the gap on average, the relaxation energies by 1.5% of their mean and the barriers by 5% of theirs. In narrower gaps those were 1.3%, 7% and 27%, the last mostly in a few cases. Cross-sections typically moved under twofold, but at worst by over 10⁵ (in Ge). By the later, fuller set of those repeats, about one in nine distances between the minima, and one in seven Huang–Rhys factors, moved by 10% or more. Searching 26 crossings in all coordinates changed their barriers by about 20% of their mean, and lowered 5 by over 0.1 eV. In a small cell, VASP's HSE06 repeated 172 sums of the two relaxation energies to 0.3% of their mean in the wider gaps, and to 0.5% in the narrower. In one more it ended in another electronic state, and was 55% higher. A barrier that rests on an extended curve is rough. Searching 47 defects again, with three times the random moves, found a state that was over 0.1 eV lower at 5 of their 154 stable charges (3%), all in oxides.", "definitions": "Q is the mass-weighted distance along the straight line from the higher charge's minimum (x = 0) to the lower's (x = 1). A charge's relaxation energy is its energy at the other's structure above its own minimum. Its phonon energy is from the cell's curvature along Q about that minimum, and its Huang–Rhys factor counts the phonons in its relaxation. A barrier on the curves is the least classical energy at which the two states meet, with the carrier at its band's edge. Tunnelling or a crossing off the line can make a real activation energy far lower, and a repulsive centre's field adds to it. Marcus's is (released − λ)²/4λ, for the mean relaxation energy λ, where the two are within twofold. A capture is inverted if it releases more than the final charge's relaxation energy. Light's energies are vertical ones, between the level and that band's edge. They're given where they lie in the gap and both charges keep the carrier on the defect, and don't show that it glows. A width is at half height, for a Gaussian. It takes one vibration along the line for all those in the cell, and so is narrower than they would give wherever soft and stiff ones both take part. A cross-section is for direct capture by many phonons alone, into one final structure, and is the coefficient over √(3kT/m), with the density-of-states mass. It leaves out capture through excited or hydrogen-like states, other vibrations, Auger capture and light, so a real one can be far larger. The carrier is taken to be in its band, though many oxides trap holes by themselves. A host's atom between the sites, with an empty site beside it, has sometimes just swung aside by about 1 Å, with its bonds whole. A small v is a vacancy.", "notes_with_values_in_HSE06_unless_they_name_another_method": ["Some of these results are doubtful; see the notes after them."], "band_gap_eV": {"HSE06": 7.82, "DD-r²SCAN": 10.58, "HISS": 8.97, "r²SCAN": 6.61}, "level_above_valence_band_eV": {"HSE06": 1.57, "DD-r²SCAN": 3.43, "HISS": 2.28, "r²SCAN": 0.92}, "distance_between_the_minima_u½Å": {"HSE06": 10.7, "DD-r²SCAN": 11.74, "HISS": 11.62, "r²SCAN": 1.88}, "longest_move_of_an_atom_Å": {"HSE06": 0.92, "DD-r²SCAN": 1.02, "HISS": 1.01, "r²SCAN": 0.14}, "part_of_each_relaxation_energy_from_ions_beyond_the_cell_eV": 0.33, "states": [{"charge": 0, "net_spin_μB": 1, "structure_in_HSE06": "One Y lies between the sites, with 6 O at 2.02 to 2.88 Å. A 4-fold site of Si is empty, 1.11 Å from the Y.", "relaxation_energy_eV": {"HSE06": 0.94, "DD-r²SCAN": 1.69, "HISS": 1.52, "r²SCAN": 0.54}, "phonon_energy_meV": {"HSE06": 20, "DD-r²SCAN": 22, "HISS": 22, "r²SCAN": 23}, "Huang_Rhys_factor": {"HSE06": 32.0, "DD-r²SCAN": 64.0, "HISS": 57.0, "r²SCAN": 12.0}}, {"charge": -1, "net_spin_μB": 0, "structure_in_HSE06": "One Y lies on a 4-fold site of Si, with 4 O at 2.06 to 2.08 Å.", "relaxation_energy_eV": {"HSE06": 2.68, "DD-r²SCAN": 3.07, "HISS": 2.99, "r²SCAN": 0.62}, "phonon_energy_meV": {"HSE06": 24, "DD-r²SCAN": 26, "HISS": 25, "r²SCAN": 26}, "Huang_Rhys_factor": {"HSE06": 100.0, "DD-r²SCAN": 110.0, "HISS": 110.0, "r²SCAN": 14.0}}], "electron_capture": {"reaction": "Y_Si(0) + e⁻ → Y_Si(-1)", "centre": "neutral", "energy_released_eV": {"HSE06": 6.25, "DD-r²SCAN": 7.15, "HISS": 6.69, "r²SCAN": 5.68}, "barrier_rests_on_an_extended_curve_in": "r²SCAN", "barrier_on_the_curves_eV": {"HSE06": "over 2.5", "DD-r²SCAN": "over 2.5", "HISS": "over 2.5", "r²SCAN": "over 2.5"}, "Marcus's_barrier_eV": {"DD-r²SCAN": 2.39, "HISS": 2.18, "r²SCAN": "over 2.5"}, "emitted_light_eV": {"HSE06": 3.57, "DD-r²SCAN": 4.07, "HISS": 3.7, "r²SCAN": 5.06}, "its_width_at_0_K_eV": {"HSE06": 0.54, "DD-r²SCAN": 0.53, "HISS": 0.53, "r²SCAN": 0.52}, "absorbed_light_that_frees_the_carrier_eV": {"HSE06": 7.19, "DD-r²SCAN": 8.83, "HISS": 8.22, "r²SCAN": 6.23}, "direct_multiphonon_cross_section_at_300_K_cm²": {"HSE06": "under 1e-24", "DD-r²SCAN": "under 1e-24", "HISS": "under 1e-24"}, "in_HSE06": {"coupling_eV_per_u½Å": 0.0071, "coupling_taken_at": "Y_Si(0)", "Sommerfeld_factor_at_300_K": 1.0}}, "hole_capture": {"reaction": "Y_Si(-1) + h⁺ → Y_Si(0)", "centre": "attractive", "energy_released_eV": {"HSE06": 1.57, "DD-r²SCAN": 3.43, "HISS": 2.28, "r²SCAN": 0.92}, "barrier_rests_on_an_extended_curve_in": "DD-r²SCAN, HISS and r²SCAN", "barrier_on_the_curves_eV": {"HSE06": "not found, as the level stops moving", "r²SCAN": 0.08}, "Marcus's_barrier_eV": {"DD-r²SCAN": 0.12, "HISS": 0.0, "r²SCAN": 0.05}, "emitted_light_eV": {"HSE06": 0.63, "DD-r²SCAN": 1.75, "HISS": 0.76, "r²SCAN": 0.38}, "its_width_at_0_K_eV": {"DD-r²SCAN": 0.54}, "absorbed_light_that_frees_the_carrier_eV": {"HSE06": 4.25, "DD-r²SCAN": 6.51, "HISS": 5.27, "r²SCAN": 1.54}, "doubts_on_the_cross_section": "An attractive centre often captures much faster through its hydrogen-like states. A value over 1.0e-14 cm² passes what s-wave scattering allows at 300 K, so it only shows that the capture is very fast.", "direct_multiphonon_cross_section_at_300_K_cm²": {"DD-r²SCAN": 2e-19, "HISS": 1.8e-14}, "its_range_among_the_hybrids_in_decades": 5.0, "in_HSE06": {"coupling_eV_per_u½Å": 0.0035, "coupling_taken_at": "Y_Si(0)", "Sommerfeld_factor_at_300_K": 63.0}}, "agreement_between_methods": {"the_level_lies": {"in the gap's lower half": "HSE06, DD-r²SCAN, HISS and r²SCAN"}, "the_lower_barrier_on_the_curves_is": {"the hole's": "DD-r²SCAN, HISS and r²SCAN"}, "the_electron's_capture_is": {"inverted": "HSE06, DD-r²SCAN, HISS and r²SCAN"}, "the_hole's_capture_is": {"inverted": "HSE06, DD-r²SCAN, HISS and r²SCAN"}, "range_of_λ_among_the_hybrids_as_percent_of_its_mean": 27}, "atoms_in_HSE06": {"orbital_that_takes_the_carrier": "By Löwdin's projections at x = 0.5 and one k-point, which can make like atoms differ, it has 76% on O1 (mostly p), 7% on O7 (mostly p) and 6% on O2 (mostly p), and 0% on the half of the atoms that is furthest from the defect.", "bonds_and_near_distances_that_change_most_Å_from_0_to_-1": ["O6–Y1 2.885 → 3.933", "O5–Y1 2.553 → 3.517", "O1–Y1 2.607 → 2.080", "O1–Si1 1.671 → 1.564", "O3–Y1 2.019 → 2.070", "Si2–O5 1.667 → 1.623"], "columns": "atom | place at x = 0, in Å from the defect's middle | move to x = 1, in Å | moments at x = 0 and 1, in μB | Bader charges likewise", "nearest_atoms": ["Y1 | -0.46 -0.09 0.30 | 0.67 0.19 -0.60 | 0.00 0.00 | 2.28 2.27", "O1 | 1.33 0.64 -1.45 | 0.15 0.07 -0.38 | 0.85 0.00 | -0.88 -1.58", "O2 | 1.38 -0.56 1.12 | 0.09 0.03 0.11 | 0.02 0.00 | -1.55 -1.58", "O3 | -0.98 -1.21 -1.31 | -0.08 -0.17 0.29 | 0.01 0.00 | -1.56 -1.58", "O4 | -0.62 1.95 0.20 | -0.36 -0.35 0.26 | 0.00 0.00 | -1.57 -1.58", "O5 | -1.42 -1.70 2.03 | -0.08 -0.09 0.08 | 0.00 0.00 | -1.68 -1.68", "O6 | -3.27 -0.55 0.75 | -0.21 -0.06 0.10 | 0.00 0.00 | -1.68 -1.68", "Si1 | 1.92 2.08 -2.07 | 0.03 0.07 -0.16 | 0.04 0.00 | 3.33 3.33", "Si2 | -0.47 -2.21 3.30 | -0.03 -0.03 0.01 | 0.00 0.00 | 3.34 3.35", "O7 | 0.88 2.50 -3.21 | 0.07 0.27 -0.15 | 0.04 0.00 | -1.65 -1.68"]}, "curves_in_HSE06": {"columns": "x | Q in u½Å | the cell's energy in eV above its own minimum, of Y_Si(0) | of Y_Si(-1). Brackets mark a point that the curve leaves out, as one charge's electrons are changing their state there or before it, and a dash one that wasn't obtained.", "points": ["-0.55 | -5.85 | 2.622 | 6.801", "-0.42 | -4.44 | 1.418 | 5.171", "-0.29 | -3.05 | 0.621 | 3.944", "-0.18 | -1.89 | 0.220 | 3.174", "0.00 | 0.00 | 0.000 | 2.344", "0.12 | 1.34 | 0.078 | 1.986", "0.25 | 2.68 | 0.248 | 1.722", "0.38 | 4.01 | 0.417 | 1.463", "0.50 | 5.35 | 0.523 | 1.151", "0.62 | 6.69 | 0.553 | 0.782", "0.75 | 8.03 | 0.549 | 0.408", "0.88 | 9.36 | 0.564 | 0.116", "1.00 | 10.70 | 0.608 | 0.000", "1.14 | 12.21 | 0.730 | 0.177", "1.26 | 13.46 | (1.038) | 0.614", "1.38 | 14.80 | (1.650) | 1.405", "1.52 | 16.21 | – | 2.601"]}, "host_crystal": {"primitive_cell_Å": ["4.9192 0.0000 0.0000", "-2.4596 4.2602 0.0000", "0.0000 0.0000 5.4160"], "supercell_matrix": [[-2, 1, 0], [-2, -3, 0], [2, 1, 2]], "nearest_image_Å": 13, "means_over_directions_in_r²SCAN": {"optical_permittivity": 2.4, "static_permittivity": 4.5, "mean_longitudinal_optical_phonon_meV": 124}, "masses_of_one_band_and_valley_in_HSE06": {"electron": {"density_of_states": 0.49, "harmonic_mean": 0.49}, "hole": {"density_of_states": 4.2, "harmonic_mean": 3.0}}}, "notes_on_the_results": {"notes_with_values_in_HSE06_unless_they_name_another_method": ["In Y_Si(0), Y has left its site.", "In HSE06 the level stops moving along the line before it reaches the valence band. An excited state, which an extended curve may follow, or other motions could still take it there, so this doesn't show that holes are captured slowly.", "In HSE06 the carrier moves to other atoms on the way to the valence band, and the curves follow it. Its first orbital might still reach the band.", "In HSE06, DD-r²SCAN and HISS an atom moves by over 0.6 Å, so one straight vibration describes the change only roughly.", "In HISS the carrier changes its orbital on the defect between the minima. The curves keep to one orbital, so barriers beyond that change are less sure.", "In r²SCAN an atom ended over 0.25 Å from its start, so the values are for another structure than HSE06's.", "A level that involves a strongly relaxed state can depend on the cell. "]}, "run_times": ["HSE06 relaxation and search for lower electronic states in our DFT code, 3 runs (144 atoms): 15 to 34 s each on one H200.", "HSE06 in our DFT code: both charges' relaxations, the points of both curves, and the searches for lower electronic states (144 atoms): 212 s on one H200.", "HSE06 relaxation of the perfect supercell, and band edges in the primitive cell, in our DFT code (144 atoms): 15 s on one H200.", "HSE06 electron–phonon couplings with the band edges in our DFT code (144 atoms): 115 s on one H200.", "DD-r²SCAN in our DFT code: both charges' relaxations, the points of both curves, and the searches for lower electronic states (144 atoms): 367 s on one H200.", "DD-r²SCAN relaxation of the perfect supercell, and band edges in the primitive cell, in our DFT code (144 atoms): 14 s on one H200.", "HISS in our DFT code: both charges' relaxations, the points of both curves, and the searches for lower electronic states (144 atoms): 287 s on one H200.", "HISS relaxation of the perfect supercell, and band edges in the primitive cell, in our DFT code (144 atoms): 24 s on one H200.", "r²SCAN in our DFT code: both charges' relaxations, the points of both curves, and the searches for lower electronic states (144 atoms): 427 s on 32 vCPUs (AMD EPYC).", "r²SCAN relaxation of the perfect supercell, and band edges in the primitive cell, in our DFT code (144 atoms): 10 s on 32 vCPUs (AMD EPYC)."]}